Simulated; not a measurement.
{"formula": "Cs2Nd2US6", "space_group": "C2/m", "property": "orbital make-up of the electronic states", "method": {"name": "r²SCAN+rVV10, with Löwdin's projections of the states", "program": "Our DFT code (and our DFT code for the ground state's spin–orbit coupling)", "known_error": "In our tests on 61 crystals, our DFT code and VASP agreed within 0.05 eV on a centre and 1 point on a share nine times in ten, but another choice of orbitals often changes a share by 10 to 60% of itself, and typically moves a centre by 0.1 eV, or by 0.3 for an early metal's d and 0.7 for a metal's p."}, "notes": ["Our DFT code projects the states on free atoms' orbitals, made orthogonal by Löwdin's method, and our own script averages over energy, so counts and shares are approximate.", "A shell's centre is the mean energy of the middle 80% of its filled states, over all its element's atoms, and its marks are the means around their 10% and 90% points. Its count includes its share of the bonds, so a formally empty shell has one too.", "Energies are from the valence-band top, and states are counted down to −12 eV, or −17 for Cs 5p, Nd 5d, U 6d and S 3p. A shell may have gaps between its marks, so its centre is a mean and needn't be a level. Weight in a distant band can pull a mark far out, and the centre too.", "In reality the 5f states of U are much changed by spin–orbit coupling and by correlation, which are left out, so their figures are only a rough guide.", "The shares of the highest filled and the lowest empty state are means over any states that are degenerate with them. Those within 0.3 eV can differ, since a flatter band nearby can outweigh that state.", "The rest of the states lies in shells that aren't named, such as most elements' outer s, or in no orbital, as between the atoms. Most metals' empty p shells aren't projected on, so their neighbours' counts and shares take in part of that weight.", "The empty d shell of Cs isn't projected on, so the other atoms' shares take in part of that weight.", "The d shells of Nd and U are wide enough to take in part of the neighbours' states, so their weight in the filled states can be too high.", "These states are calculated without spin–orbit coupling, which would split Cs 5p.", "The remaining notes are on the crystal's structure and ground state.", "Nd is calculated as trivalent, with its 4f electrons held in the core, so their moment and levels are left out. Its PAW file is pslibrary's, regenerated with an added f projector that was set by agreement with VASP.", "A partly filled 5f shell has several states in r²SCAN, and a calculation can end in one that is up to 0.1 eV per atom above the lowest, with another gap and another ranking of the magnetic orders.", "The ground state's moments on uranium are the spins alone, without the orbital moments that spin–orbit coupling brings. The real moments on uranium, and their order, may be quite different, or they may vanish.", "r²SCAN puts the filled 5f levels of uranium too high and the empty ones too low, so the real gap may be much wider than r²SCAN's.", "r²SCAN+rVV10 can choose the wrong magnetic order, or give one to a crystal that really has none."], "caution": "The crystal's structure or ground state is in some doubt; see the notes after the results.", "structure": {"cell": {"a": 7.163, "b": 12.392, "c": 8.513, "beta": 106.72}, "sites": [["Cs", "4g", 0, 0.1697, 0], ["Nd", "4h", 0, 0.3335, 0.5], ["U", "2c", 0, 0, 0.5], ["S", "4i", 0.2565, 0, 0.3191], ["S", "8j", 0.2216, 0.1614, 0.6816]], "relaxed_in": "r²SCAN+rVV10", "starting_structure": "a calculated one from the Alexandria database"}, "values": {"filled_shells": {"Cs 5p": {"electrons_per_atom": 6.0, "centre_eV": -8.89, "lower_mark_eV": -9.3, "upper_mark_eV": -8.7}, "Nd 5d": {"electrons_per_atom": 1.8, "centre_eV": null, "lower_mark_eV": null, "upper_mark_eV": -2.2}, "U 6d": {"electrons_per_atom": 2.3, "centre_eV": null, "lower_mark_eV": null, "upper_mark_eV": -2.5}, "U 5f": {"electrons_per_atom": 2.9, "centre_eV": -0.73, "lower_mark_eV": -2.4, "upper_mark_eV": 0.0}, "S 3p": {"electrons_per_atom": 4.8, "centre_eV": -2.59, "lower_mark_eV": -3.6, "upper_mark_eV": -1.7}}, "shares_within_0.3_eV_of_the_valence_band_top_percent": {"U 5f": 88, "S 3p": 9, "Nd 5d": 2, "the rest": 1}, "shares_within_0.3_eV_of_the_conduction_band_bottom_percent": {"U 5f": 75, "Nd 5d": 12, "S 3p": 9, "the rest": 3}, "shares_of_the_highest_filled_state_percent": {"U 5f": 87, "S 3p": 11, "Nd 5d": 1, "the rest": 1}, "shares_of_the_lowest_empty_state_percent": {"U 5f": 74, "Nd 5d": 17, "S 3p": 6, "the rest": 4}}, "ground_state": {"method": "r²SCAN+rVV10", "program": "Our DFT code, and our DFT code for spin–orbit coupling", "energy_above_hull_meV_per_atom": 18, "magnetic_order_without_4f_moments": "antiferromagnetic"}, "notes_on_the_results": {"notes": ["Part of Nd 5d lies far down, among the s bands, which pull its lower mark down to −11.7 eV, and can pull its centre too, which comes out at −3.75 eV, so neither is given as a value.", "Part of U 6d lies far down, among the s bands, which pull its lower mark down to −12.4 eV, and can pull its centre too, which comes out at −4.66 eV, so neither is given as a value.", "The highest energy at which Cs 5p holds most of the states is −8.60 eV, and the next band begins 4.45 eV above that.", "The remaining notes are on the crystal's structure and ground state.", "In its magnetic order, a distortion strains the crystal by up to 0.2%, which is averaged out in the structure that is given.", "The earlier builds can't add it with PAW files that hold 4f electrons in the core. The runs started from the ground state's moments, but not from its filling of the f orbitals, and may have ended in another. The two runs' gaps are 0.83 eV with the coupling and 0.92 eV without it, and the gap that is given adds that change to the ground state's own. The run with the coupling was started afresh, and also from the state without it. The starts ended within 0.1 meV per atom of each other, and the first is given. The spins' common axis was held where it started, and another may be lower in energy."]}, "run_times": {"this_property": ["Our DFT code, r²SCAN+rVV10 single point with density of states (22 atoms, 48 k-points, 280-point k-mesh for the density of states, spin-polarised): 14 min on 16 vCPUs (Intel Xeon)."]}}